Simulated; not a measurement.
{"formula": "Cu6InAl6", "space_group": "Immm", "property": "relaxed structure and formation energy", "method": {"name": "r²SCAN", "program": "dft", "known_error": "On alloys and other crystals with few anions or none in our tests, it missed measured formation enthalpies by 0.05 eV per atom and volumes by 1.5% on average. Its competing phases and elements may have used any of our builds. Put on one zero, their energies agreed within 0.13 meV per atom in nine of ten, but about one magnetic run in fifty ended in another state."}, "notes": ["A learned potential took the relaxation's first steps, and DFT finished it. No distortion of lower symmetry was looked for, except any that an order of spins or orbitals brings, so the crystal may be unstable against one.", "The hull is built from a list of measured and predicted phases of these elements, in the same method. Most of those were relaxed by a learned potential and then loosely by DFT, which in a few left the potential's cell as it was.", "In our tests the cohesive energies of 22 transition metals missed by 0.4 eV per atom on average, and a compound carries its elements' errors in proportion.", "The states at the Fermi level are averaged over about 0.1 eV.", "A label such as Cu1 counts that element's sites, in the structure's order.", "The formation energy is relative to fcc Cu, tetragonal In and fcc Al.", "Our list of phases has no other structure of this formula, so none was compared."], "structure": {"cell": {"a": 5.002, "b": 8.478, "c": 8.74}, "sites": [["Cu", "4g", 0, 0.24, 0], ["Cu", "8k", 0.25, 0.25, 0.25], ["In", "2b", 0, 0.5, 0.5], ["Al", "4h", 0, 0.1536, 0.5], ["Al", "4i", 0, 0, 0.1941], ["Al", "4j", 0.5, 0, 0.3477]], "relaxed_in": "r²SCAN", "before_relaxation": {"source": "a calculated one from the Alexandria database", "space_group": "Immm", "cell": {"a": 5.167, "b": 8.559, "c": 8.695}, "sites": [["Cu", "4g", 0, 0.2429, 0], ["Cu", "8k", 0.25, 0.25, 0.25], ["In", "2b", 0, 0.5, 0.5], ["Al", "4h", 0, 0.1538, 0.5], ["Al", "4i", 0, 0, 0.1941], ["Al", "4j", 0.5, 0, 0.3452]]}}, "values": {"formation_energy_eV_per_atom": -0.125, "energy_above_hull_meV_per_atom": 94, "cohesive_energy_eV_per_atom": 3.77, "band_gap_eV": 0.0, "states_at_fermi_level_per_eV_per_atom": 0.35, "unenhanced_sommerfeld_coefficient_mJ_per_K2_per_mol_of_atoms": 0.83, "density_g_per_cm3": 5.9, "volume_Å3_per_atom": 14.26, "magnetic_order": "none", "dimensions_of_bonding": 3, "is_polar": false, "nearest_neighbours_Å": {"Cu–Cu": 2.5, "Cu–Al": 2.51, "Al–Al": 2.6, "In–Al": 2.94}, "neighbours": {"Cu1": "4 Cu at 2.52 Å, 6 Al (2 at 2.58, 2 at 2.65 and 2 at 2.66 Å) and 2 In at 3.22 Å [distorted icosahedron]", "Cu2": "4 Cu (2 at 2.50 and 2 at 2.52 Å), 6 Al (2 at 2.51, 2 at 2.60 and 2 at 2.65 Å) and 2 In at 3.29 Å [distorted icosahedron]", "In": "8 Al (2 at 2.94, 4 at 3.02 and 2 at 3.04 Å) and 12 Cu (4 at 3.22 and 8 at 3.29 Å)", "Al1": "7 Al (1 at 2.60, 2 at 2.97 and 4 at 3.12 Å), 6 Cu (4 at 2.65 and 2 at 2.66 Å) and 1 In at 2.94 Å", "Al2": "6 Cu (4 at 2.51 and 2 at 2.65 Å), 4 Al (2 at 2.84 and 2 at 2.97 Å) and 2 In at 3.02 Å", "Al3": "6 Cu (2 at 2.58 and 4 at 2.60 Å), 7 Al (1 at 2.66, 2 at 2.84 and 4 at 3.12 Å) and 1 In at 3.04 Å"}, "lowest_mixture_of_other_formulas": [{"formula": "CuAl", "space_group": "C2/m", "share_of_atoms": 0.923, "formation_energy_eV_per_atom": -0.238, "structure_is_from": "the Materials Project"}, {"formula": "In", "share_of_atoms": 0.077}], "energy_above_that_mixture_meV_per_atom": 94}, "notes_on_the_results": {"notes": ["No lower state came from starting with parallel spins."]}, "run_times": {"relaxation_and_ground_state": ["The learned potential PET-MAD, first guess at the structure, which DFT may not use (13 atoms): 19 s on 4 vCPUs (AMD EPYC).", "r²SCAN single point, 4 runs (13 atoms): from 12 s (45 k-points, spin-polarised) to 30 s (180 k-points, spin-polarised, light settings) on 4 vCPUs (Intel Xeon), summing to 73 s.", "r²SCAN single point (13 atoms, 500 k-points): 6 s on 16 vCPUs (AMD EPYC).", "r²SCAN relaxation, 2 runs (13 atoms, 6 steps): 11 s (256 k-points) and 16 s (500 k-points) on 16 vCPUs (AMD EPYC).", "r²SCAN single point with band energies (13 atoms, 256 k-points, bands at 228 k-points): 16 s on 16 vCPUs (AMD EPYC).", "Together these used 19 vCPU-minutes."]}}